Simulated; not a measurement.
{"formula": "V2Rh2Au", "space_group": "P4/mbm", "property": "Mössbauer parameters", "of": {"nucleus": "197Au"}, "method": {"name": "r²SCAN", "program": "dft", "known_error": "Those of linear gold(I) were 11 to 38% too small, and those of square-planar gold(III) up to 1.9 mm/s off, most of all where the measured one is near zero. These runs use the DFT code's usual PAW data, as the ground state did."}, "notes": ["The hyperfine field rests on the calculated magnetic order, leaves out its orbital and dipolar parts, which can be as large, and isn't given as a value. It has hardly been tested at this nucleus, and may be several times off.", "Spin–orbit coupling is left out, which can move the gradients at and beside Au. In our tests it moved some heavy elements' by next to nothing, and Bi's in Bi₂Se₃ by over half.", "The gradients are those of the magnetic state, whose order, uneven filling of the orbitals or slight distortion can give a site a gradient or an asymmetry that the structure's symmetry forbids.", "A range runs over a site's atoms, which the magnetic state makes differ.", "The remaining notes are on the crystal's structure and ground state.", "r²SCAN can give a metal moments that are too large, or that the real one lacks, and can choose the wrong order."], "values": {"sites": {"Au": {"isomer_shift_mm_per_s": null, "quadrupole_splitting_mm_per_s": {"from": 0.67, "to": 0.76}, "Vzz_1e21_V_per_m2": {"from": 6.35, "to": 7.19}, "asymmetry": 0, "Vzz_axis": "along c (towards a neighbouring Au)", "contact_hyperfine_field_T": null}}}, "structure": {"cell": {"a": 7.276, "c": 2.774}, "sites": [["V", "4g", 0.1628, 0.6628, 0], ["Rh", "4h", 0.3671, 0.8671, 0.5], ["Au", "2b", 0, 0, 0.5]], "relaxed_in": "r²SCAN", "starting_structure": "a calculated one from the Alexandria database"}, "ground_state": {"method": "r²SCAN", "program": "dft", "energy_above_hull_meV_per_atom": 81, "magnetic_order": "antiferromagnetic"}, "notes_on_the_results": {"notes": ["The parameters are for atoms at rest. Velocities are for the γ ray of 77.3 keV. The splitting has the sign of eQVzz, for the ground level's tabulated quadrupole moment Q of +547 mb (Stone, IAEA, INDC(NDS)-0833, 2021).", "At Au the isomer shift comes out as +1.70 to +1.72 mm/s.", "At Au the calculation gives a contact hyperfine field of size 0.0 to 42.4 T.", "By Löwdin's projections in the DFT code, Au's d orbitals hold 9.65 electrons, and dxy + dx²−y² − (dxz + dyz)/2 − dz² is −0.03, with z along the axis of Vzz. These counts move charge from anions to cations, so they compare only between sites with like neighbours, and to about 0.03 electron. A positive imbalance makes Vzz more positive, but uneven p orbitals, which aren't counted, often outweigh it.", "The isomer shift is against a source in Pt, from the density at the nucleus by a straight line that is fitted to the measured shifts of 12 sites. It misses those by nearly a fifth of their range, so the shift isn't given as a value."]}, "run_times": {"this_property": ["r²SCAN single point with electric field gradients (20 atoms, 650 k-points, spin-polarised): 2.2 min on 16 vCPUs (Intel Xeon).", "r²SCAN single point with electric field gradients on a coarser k-mesh as a check (20 atoms, 288 k-points, spin-polarised): 57 s on 16 vCPUs (Intel Xeon).", "r²SCAN single point (20 atoms, 288 k-points, spin-polarised): 57 s on 16 vCPUs (AMD EPYC).", "Together these used 66 vCPU-minutes."]}}